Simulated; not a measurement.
{"formula": "Ti2AlSn", "space_group": "P4/mmm", "property": "plasma frequency and Fermi velocity", "method": {"name": "r²SCAN", "program": "The DFT code and BoltzTraP2 26.3.1", "known_error": "In our tests on 28 metals, its plasma frequencies missed the measured ones by 13% in the median and were mostly too high, most of all in the magnets Fe and FeSn, at 1.7 and 2.6 times the measured."}, "notes": ["BoltzTraP2 interpolated the bands from 354 irreducible k-points. The sums over the Fermi surface are at 300 K, without spin–orbit coupling. The plasma frequency is Drude's, unscreened. All electrons are taken to have one mean free path λ, which isn't calculated. Correlations that make electrons heavier are left out.", "These are the figures of the magnetic order that is given, and can change much with that order."], "caution": "The crystal's structure or ground state is in some doubt; see the notes after the results.", "structure": {"cell": {"a": 4.098, "c": 4.166}, "sites": [["Ti", "2e", 0, 0.5, 0.5], ["Al", "1a", 0, 0, 0], ["Sn", "1c", 0.5, 0.5, 0]], "relaxed_in": "r²SCAN", "starting_structure": "a calculated one from the Alexandria database"}, "values": {"plasma_frequency_eV": 4.06, "rms_fermi_velocity_1e5_m_per_s": 4.23, "resistivity_times_mean_free_path_1e-16_ohm_m2": 13.3, "lowest_plasma_frequency_eV": 3.57, "highest_plasma_frequency_eV": 4.29, "resistivity_times_mean_free_path_along_best_axis_1e-16_ohm_m2": 12.1, "resistivity_times_mean_free_path_along_worst_axis_1e-16_ohm_m2": 16.6}, "ground_state": {"method": "r²SCAN", "program": "dft", "energy_above_hull_meV_per_atom": 75, "magnetic_order": "antiferromagnetic", "kind_of_order_is_decided_in_this_method": false}, "notes_on_the_results": {"notes": ["The plasma frequency is 4.29 eV in the ab plane and 3.57 along c, with a root mean square of 4.06. On their own k-mesh, these sums have 0.62 states per eV and atom at the Fermi level.", "The resistivity times λ is 12.1 × 10⁻¹⁶ Ω m² in the ab plane and 16.6 along c, with a harmonic mean of 13.3.", "The remaining notes are on the crystal's structure and ground state.", "The magnetic order is undecided, since the lowest states are too close to rank with confidence. Only some starts reach its moments, and DFT often gives such a metal moments that the real one lacks, so this one's may not be real."]}, "run_times": {"this_property": ["r²SCAN single point with band energies, 5 runs (8 atoms, 1,568 k-points, spin-polarised): from 16 s (bands at 65 k-points) to 38 s (bands at 354 k-points) on 16 vCPUs (Intel Xeon), summing to 2.3 min.", "BoltzTraP2, band interpolation and Boltzmann transport, 3 runs (8 atoms, 12 bands): from 7 s (65 irreducible k-points) to 10 s (354 irreducible k-points) on 4 vCPUs (AMD EPYC), summing to 25 s.", "Together these used 39 vCPU-minutes."]}}